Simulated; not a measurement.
{"formula": "LiFeP3O9", "space_group": "P2_12_12_1", "property": "band gap and magnetic moments under pressure", "method": {"name": "r²SCAN+U (U = 2.5 eV on Fe), from cells of slightly less and more volume with the shape and atoms relaxed, at 0 K", "program": "dft", "known_error": "In our tests of r²SCAN on nine mostly stiff crystals without moments, the gap's dE/d ln V was on average 1.0 eV from the measured one and its dE/dP 7 meV per GPa, though a soft crystal's error per GPa can be many times that, and those tests say nothing of a magnet's slopes."}, "notes": ["The remaining notes are on the crystal's structure and ground state.", "In our tests on oxides, the gap in r²SCAN with a U missed measured ones by 0.5 eV on average, and was about as often too wide as too narrow.", "r²SCAN+U can choose the wrong magnetic order, or give one to a crystal that really has none."], "caution": "The crystal's structure or ground state is in some doubt; see the notes after the results.", "structure": {"cell": {"a": 8.352, "b": 8.65, "c": 8.751}, "sites": [["Li", "4a", 0.1542, 0.1239, 0.1151], ["Fe", "4a", 0.1266, 0.8562, 0.3404], ["P", "4a", 0.0308, 0.3214, 0.8165], ["P", "4a", 0.1856, 0.4773, 0.3126], ["P", "4a", 0.2009, 0.8086, 0.9373], ["O", "4a", 0.0378, 0.7725, 0.8459], ["O", "4a", 0.088, 0.6086, 0.3706], ["O", "4a", 0.102, 0.8749, 0.5835], ["O", "4a", 0.1194, 0.3836, 0.1829], ["O", "4a", 0.1352, 0.1946, 0.8769], ["O", "4a", 0.1409, 0.4638, 0.7641], ["O", "4a", 0.1589, 0.8641, 0.0927], ["O", "4a", 0.1912, 0.0952, 0.3403], ["O", "4a", 0.2276, 0.3631, 0.4513]], "relaxed_in": "r²SCAN+U (U = 2.5 eV on Fe)", "starting_structure": "a calculated one from the Materials Project"}, "values": {"gap_slope_with_pressure_meV_per_GPa": -21.5, "gap_slope_with_log_volume_eV": 1.65, "least_direct_gap_slope_with_log_volume_eV": 1.58, "log_moment_slope_with_log_volume": 0.0, "hydrostatic_bulk_modulus_GPa": 76.7}, "ground_state": {"method": "r²SCAN+U", "program": "dft", "energy_above_hull_meV_per_atom": 0, "band_gap_eV": 3.5, "magnetic_order": "ferromagnetic", "kind_of_order_is_decided_in_this_method": false}, "notes_on_the_results": {"notes": ["With 2% less and more volume (steps of 0.02 in ln V), and the shape and atoms relaxed, in the same magnetic order, the pressure changes by +1.63 and −1.44 GPa, which is a bulk modulus of 76.7 GPa. Each 1% of volume changes a by 0.24%, b by 0.36% and c by 0.41%.", "The r²SCAN+U gap changes by −32 meV when squeezed and by +34 meV when stretched, so dE/d ln V is 1.65 eV and dE/dP is −21.5 meV per GPa.", "The least direct gap changes by −30 meV when squeezed and by +34 meV when stretched, so its dE/d ln V is 1.58 eV and its dE/dP is −20.6 meV per GPa.", "The integral of the spin density's size, which is 0.29 μB per atom, changes by 0.00% when squeezed and by −0.01% when stretched, so d ln m/d ln V is 0.00. The net moment doesn't change.", "The remaining notes are on the crystal's structure and ground state.", "The magnetic order is undecided, since the lowest states are too close to rank with confidence.", "The gap depends on the order: in r²SCAN+U and on the same k-points, another state, with opposed spins and no net moment, has a gap that is 0.07 eV wider."]}, "run_times": {"this_property": ["r²SCAN+U relaxation in a fixed cell, 6 runs (56 atoms, 54 k-points, spin-polarised): from 4.9 min (5 steps) to 11 min (6 steps) on 16 vCPUs (Intel Xeon), summing to 51 min.", "r²SCAN+U single point with band energies, 3 runs (56 atoms, 54 k-points, spin-polarised): from 2.6 min (bands at 40 k-points) to 3.1 min (bands at 41 k-points) on 16 vCPUs (Intel Xeon), summing to 8.4 min.", "Together these used 16 vCPU-hours."]}}